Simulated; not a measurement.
{"formula": "BaMoO3", "space_group": "P4/mmm", "property": "magnetic ordering temperature, exchange couplings and magnons", "method": {"name": "r²SCAN linear response, with a classical Monte Carlo", "program": "The DFT code and UppASD 6.0.2", "known_error": "Our tests had too few crystals with such spins to give its error, but a weak ferromagnet's temperature can be over ten times too high."}, "notes": ["These values belong to the calculated collinear order, which may well not be the real one, and another order would have others.", "The spins are turned slightly, with all the electrons free to relax, and the energy is mapped on E = −Σ J e·e over pairs of unit vectors, so a positive J favours parallel spins.", "The response is on a k-mesh of 686 points, with 112 empty bands and a smearing of 0.1 eV.", "The response leaves out the U with which the crystal was relaxed.", "The Curie–Weiss temperature is much rougher than an ordering temperature, and can have the wrong sign where couplings compete.", "A coupling's neighbours are the number of such pairs that an atom of its first site has, on average.", "The remaining notes are on the crystal's structure and ground state.", "r²SCAN+U can choose the wrong magnetic order, or give one to a crystal that really has none.", "With a U, an order of the d orbitals can distort a crystal far more than it really does."], "caution": "Some of these results are doubtful; see the notes after them.", "structure": {"cell": {"a": 4.133, "c": 3.968}, "sites": [["Ba", "1a", 0, 0, 0], ["Mo", "1d", 0.5, 0.5, 0.5], ["O", "1c", 0.5, 0.5, 0], ["O", "2e", 0, 0.5, 0.5]], "relaxed_in": "r²SCAN+U (U = 2.7 eV on Mo)", "starting_structure": "a calculated one from the Materials Project"}, "values": {"neel_temperature_K": 566, "mean_field_temperature_K": 743, "curie_weiss_temperature_K": -375, "model_keeps_the_order": true, "magnon_bandwidth_meV": 292, "fastest_magnon_speed_km_per_s": 99, "slowest_magnon_speed_km_per_s": 55, "mean_spins_with_what_they_induce_μB": {"Mo": 1.54}, "chief_couplings": [{"pair": "Mo–Mo", "distance_Å": 3.97, "neighbours": 2, "spins": "parallel", "J_meV": 11.4}, {"pair": "Mo–Mo", "distance_Å": 4.13, "neighbours": 4, "spins": "opposed", "J_meV": -29.2}, {"pair": "Mo–Mo", "distance_Å": 5.73, "neighbours": 8, "spins": "opposed", "J_meV": -6.4}, {"pair": "Mo–Mo", "distance_Å": 7.94, "neighbours": 2, "spins": "parallel", "J_meV": 7.9}, {"pair": "Mo–Mo", "distance_Å": 8.27, "neighbours": 4, "spins": "parallel", "J_meV": 3.7}, {"pair": "Mo–Mo", "distance_Å": 8.95, "neighbours": 8, "spins": "opposed", "J_meV": 3.8}]}, "measured": ["Measurements find no magnetic order (quoted by Bakradze and Kuzmin, Materials, 2022)."], "ground_state": {"method": "r²SCAN+U", "program": "dft", "energy_above_hull_meV_per_atom": 20, "magnetic_order": "antiferromagnetic"}, "notes_on_the_results": {"notes": ["An oxide or a halide without a gap is often a false metal, whose couplings can be far from the real crystal's.", "In this calculation it is a metal.", "All of one atom's couplings add up to: Mo +192 meV. In such a sum each counts as positive where it favours this order. The model fades them out between 7 and 14 Å, and each sum is of the faded ones, though the chief couplings are given whole. In the model, parallel spins lie 144 meV per spin above this order, with the structure held.", "In the model this order is stable against every small turn, so no spiral, canting or other order lies lower.", "The magnons are from linear spin-wave theory without anisotropy. The higher magnons would be broadened by the electrons' spin flips.", "The remaining notes are on the crystal's structure and ground state.", "The crystal's relaxation began in space group Pm-3m with 5 atoms in the primitive cell, and didn't keep that symmetry.", "The crystal lies 20 meV per atom above another structure of this formula, one built by analogy with a form of SrMoO₃, in space group P4/mmm too but with its atoms arranged differently.", "Against the structure on which the magnetic orders were first compared, the lowest one's relaxation strains the crystal by up to 2.9%.", "The crystal comes out as a metal with its U, which suits insulators: a U favours moments, and an order of charges or orbitals that would open a gap can be missed."]}, "run_times": {"this_property": ["r²SCAN single point (10 atoms, 175 k-points, spin-polarised, light settings): 6 s on 4 vCPUs (AMD EPYC).", "r²SCAN single point with exchange couplings (10 atoms, 686 k-points, spin-polarised): 5.8 min on 16 vCPUs (AMD EPYC).", "UppASD, classical Heisenberg Monte Carlo temperature scan with the model's ground state and spin waves (2 spins and 170 couplings per cell, supercells of some thousands of spins): 21 s on 16 vCPUs (AMD EPYC).", "Together these used 98 vCPU-minutes."]}}